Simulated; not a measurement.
{"formula": "Al8SbAs7", "space_group": "F-43m", "property": "a dopant's or impurity's charge states, levels and formation energy", "of": {"defect": "Rh on Al's site", "site": ["Al", "16e", 0.13, 0.13, 0.13]}, "series": ["Guests on Al's site in Al8SbAs7 (F-43m)", "Rh on Al's site in different crystals"], "results": {"r²SCAN": {"method": {"name": "r²SCAN supercell at one k-point, searched from several starting structures in PBEsol, corrected for its size, and set against HSE06's band edges, with the energies of the states that are stable or nearly so from a larger supercell of 128 atoms at four k-points", "program": "VASP 6.6.1 for the supercells and the alignment of the band edges, and our DFT code for the host's permittivities, gap in HSE06 and competing phases, with our own scripts for the search, the relaxations and the size correction", "known_error": "As it's run here, against 33 measured levels of 4d and 5d metals on a site (21 in Si or Ge), this method was 0.18 eV off on average, or 14% of the gap (35% at worst), and mostly too high, where guessing mid-gap is 26% off. Any that it didn't find in the gap (5) count as at its edge. That passed our mark. The tests of the method as it's run here weren't blind: the calculation, and our rules for which values count, were refined after results on those cases had been seen, though nothing was fitted to them. Formation energies were checked only for 8 interstitial 3d metals in Si, and were 0.43 eV (16%) from measured ones on average, and mostly too low.", "formation_energies": "They are VASP's, all raised by 0.03 eV, which is our DFT code's difference from it on single points at a charge of 0, each with its own elements. That is because VASP's PAW files here are lighter."}, "values": {"host_band_gap_in_HSE06_eV": 1.65, "stable_charges": [2, 1, 0, -1], "transition_levels": [{"charges": "+2/+1", "above_valence_band_eV": 0.16, "below_conduction_band_eV": 1.49}, {"charges": "+1/0", "above_valence_band_eV": 0.65, "below_conduction_band_eV": 1.01}, {"charges": "0/-1", "above_valence_band_eV": 1.24, "below_conduction_band_eV": 0.42}], "formation_energy_with_fermi_level_at_valence_band_top_eV": {"+2": 2.56, "+1": 2.72, "0": 3.37, "-1": 4.61, "-2": 6.54, "-3": 8.74}, "formation_energy_with_fermi_level_in_mid_gap_eV": 3.37, "growth_for_these_energies": {"favours_the_defect": "most", "chemical_potentials_from_elements_at_0_K_eV": {"Rh": -1.79, "Al": -0.54}, "in_equilibrium_with": ["the phases into which the crystal would decompose, in its place", "elemental Sb", "solid AlSb from the Materials Project", "solid RhAl from the Materials Project"]}, "unpaired_electrons": {"+2": 0, "+1": 1, "0": null, "-1": 1}, "capture_of_a_carrier": {"check_of_the_relaxation_energy": {"method": "r²SCAN in VASP, on its own structures, corrected for each cell's size", "in_the_first_supercell_at_one_k_point_eV": 0.2, "in_128_atoms_with_four_k_points_eV": 0.22}, "charge_before": 1, "captures": "electron", "zero_phonon_line_eV": 1.01, "relaxation_energy_eV": 0.2, "mean_phonon_energy_meV": 27, "huang_rhys_factor": 7.6, "classical_barrier_to_nonradiative_capture_eV": 0.79, "emission_peak_if_radiative_eV": 0.8, "emission_width_at_300_K_eV": 0.25}}, "bader_charges": {"method": "Bader's partition of r²SCAN's density in our DFT code, on VASP's structures and spins, in units of e. They are usually much smaller than formal charges.", "by_the_cell's_charge": {"+2": {"guest": -0.14, "atom_that_it_replaces": 2.07, "nearest_neighbours": [{"element": "Sb", "count": 1, "mean_charge": -1.01, "in_the_perfect_crystal": -1.97}, {"element": "As", "count": 3, "mean_charge": -1.34, "in_the_perfect_crystal": -2.09}]}, "+1": {"guest": -0.14, "atom_that_it_replaces": 2.07, "nearest_neighbours": [{"element": "Sb", "count": 1, "mean_charge": -1.11, "in_the_perfect_crystal": -1.97}, {"element": "As", "count": 3, "mean_charge": -1.46, "in_the_perfect_crystal": -2.09}]}, "0": {"guest": -0.19, "atom_that_it_replaces": 2.07, "nearest_neighbours": [{"element": "Sb", "count": 1, "mean_charge": -1.18, "in_the_perfect_crystal": -1.97}, {"element": "As", "count": 3, "mean_charge": -1.57, "in_the_perfect_crystal": -2.09}]}, "−1": {"guest": -0.22, "atom_that_it_replaces": 2.07, "nearest_neighbours": [{"element": "Sb", "count": 1, "mean_charge": -1.25, "in_the_perfect_crystal": -1.97}, {"element": "As", "count": 3, "mean_charge": -1.7, "in_the_perfect_crystal": -2.09}]}}}, "second_code": {"method": "Our DFT code repeated the stable states in r²SCAN as single points on VASP's structures and spins, with its own PAW files and its own energies of the elements. It then searched each for a lower electronic state, with the spin free and the atoms held. The structures, the band edges, any change in a larger supercell and any hydrogen-like estimate are taken from the first calculation, so those aren't checked.", "levels_above_valence_band": {"(+2/+1)": {"VASP_eV": 0.16, "dft_eV": 0.16, "difference_as_percent_of_the_gap": -0.1}, "(+1/0)": {"VASP_eV": 0.65, "dft_eV": 0.65, "difference_as_percent_of_the_gap": 0.4}, "(0/−1)": {"VASP_eV": 1.24, "dft_eV": 1.23, "difference_as_percent_of_the_gap": -0.5}}, "formation_energy_from_the_elements_in_mid_gap": {"VASP_eV": 2.09, "dft_eV": 2.12, "difference_as_percent": 1.5}, "search_by_charge": {"+2": "It found no state more than 0.05 eV lower.", "+1": "It found no state more than 0.05 eV lower.", "0": "It found no state more than 0.05 eV lower.", "−1": "It found no state more than 0.05 eV lower."}}, "g0w0": {"method": "Our DFT code ran G₀W₀ from r²SCAN, without spin–orbit coupling, on the host's own cell, with a k-mesh of 2×2×2, and on the defect's closed shells, with the supercell's 64 sites and one k-point. A closed shell's quasiparticle gives the level with the atoms held, and our own code corrects that for the cell's size, taking its charge as a point. VASP's energy of the relaxation that follows is added where an electron leaves, and subtracted where one arrives. A level that takes several electrons at once is the mean of its steps. These levels weren't converged in the cell's size or checked against measurements, and a d or f level can depend strongly on the functional from which G₀W₀ starts.", "host's_gap_eV": 1.96, "levels": {"(+2/+1)": {"r²SCAN's_level_as_percent_of_HSE06's_gap": 10, "G₀W₀'s_level_above_its_valence_band_eV": 0.21, "as_percent_of_its_gap": 11, "steps": [{"from_charge": 2, "to_charge": 1, "G₀W₀'s_level_with_the_atoms_held_eV": 0.28, "r²SCAN's_relaxation_energy_eV": 0.17, "change_in_a_larger_supercell_eV": 0.1}]}, "(+1/0)": {"r²SCAN's_level_as_percent_of_HSE06's_gap": 39, "G₀W₀'s_level_above_its_valence_band_eV": 0.7, "as_percent_of_its_gap": 36, "steps": [{"from_charge": 0, "to_charge": 1, "G₀W₀'s_level_with_the_atoms_held_eV": 0.53, "r²SCAN's_relaxation_energy_eV": 0.16, "change_in_a_larger_supercell_eV": 0.02}]}, "(0/−1)": {"r²SCAN's_level_as_percent_of_HSE06's_gap": 75, "G₀W₀'s_level_above_its_valence_band_eV": 1.41, "as_percent_of_its_gap": 72, "steps": [{"from_charge": 0, "to_charge": -1, "G₀W₀'s_level_with_the_atoms_held_eV": 1.62, "r²SCAN's_relaxation_energy_eV": 0.15, "change_in_a_larger_supercell_eV": -0.06}]}}}}, "HSE06": {"method": {"name": "HSE06 supercell at one k-point, with the atoms relaxed from where r²SCAN left them after a search in PBEsol, and corrected for its size, with r²SCAN's changes of energy in a larger supercell of 128 atoms at four k-points", "program": "Our DFT code, after the semilocal runs in VASP 6.6.1, with our own scripts for the search, the relaxations and the size correction", "known_error": "As it's run here, against 33 measured levels of 4d and 5d metals on a site (21 in Si or Ge), this method was 0.12 eV off on average, or 10% of the gap (32% at worst), and mostly too high, where guessing mid-gap is 26% off. Any that it didn't find in the gap (6) count as at its edge. That passed our mark. The tests of the method as it's run here weren't blind: the calculation, and our rules for which values count, were refined after results on those cases had been seen, though nothing was fitted to them."}, "values": {"host_band_gap_eV": 1.66, "stable_charges": [1, 0, -1], "transition_levels": [{"charges": "+1/0", "above_valence_band_eV": 0.46, "below_conduction_band_eV": 1.21}, {"charges": "0/-1", "above_valence_band_eV": 1.13, "below_conduction_band_eV": 0.54}], "capture_of_a_carrier": {"check_of_the_relaxation_energy": {"method": "r²SCAN in VASP, on its own structures, corrected for each cell's size", "in_the_first_supercell_at_one_k_point_eV": 0.13, "in_128_atoms_with_four_k_points_eV": 0.16}, "charge_before": -1, "captures": "hole", "zero_phonon_line_eV": 1.13, "relaxation_energy_eV": 0.16, "mean_phonon_energy_meV": 34, "huang_rhys_factor": 4.7, "classical_barrier_to_nonradiative_capture_eV": 1.49, "emission_peak_if_radiative_eV": 0.97, "emission_width_at_300_K_eV": 0.23}}}, "DD-RSH-CAM": {"method": {"name": "DD-RSH-CAM supercell at one k-point, with the atoms relaxed from where r²SCAN left them after a search in PBEsol, and corrected for its size, with r²SCAN's changes of energy in a larger supercell of 128 atoms at four k-points", "program": "Our DFT code, after the semilocal runs in VASP 6.6.1, with our own scripts for the search, the relaxations and the size correction", "known_error": "As it's run here, against 31 measured levels of 4d and 5d metals on a site (21 in Si or Ge), this method was 0.17 eV off on average, or 13% of the gap (32% at worst), and mostly too high, where guessing mid-gap is 25% off. Any that it didn't find in the gap (6) count as at its edge. That passed our mark. It gave no value for 2 more. The tests of the method as it's run here weren't blind: the calculation, and our rules for which values count, were refined after results on those cases had been seen, though nothing was fitted to them."}, "values": {"host_band_gap_eV": 1.78, "stable_charges": [2, 1, 0, -1], "transition_levels": [{"charges": "+2/+1", "above_valence_band_eV": 0.03, "below_conduction_band_eV": 1.75}, {"charges": "+1/0", "above_valence_band_eV": 0.5, "below_conduction_band_eV": 1.28}, {"charges": "0/-1", "above_valence_band_eV": 1.13, "below_conduction_band_eV": 0.65}], "capture_of_a_carrier": {"check_of_the_relaxation_energy": {"method": "r²SCAN in VASP, on its own structures, corrected for each cell's size", "in_the_first_supercell_at_one_k_point_eV": 0.13, "in_128_atoms_with_four_k_points_eV": 0.16}, "charge_before": -1, "captures": "hole", "zero_phonon_line_eV": 1.13, "relaxation_energy_eV": 0.18, "mean_phonon_energy_meV": 33, "huang_rhys_factor": 5.6, "classical_barrier_to_nonradiative_capture_eV": 1.23, "emission_peak_if_radiative_eV": 0.95, "emission_width_at_300_K_eV": 0.24}}}}, "agreement": "The functionals r²SCAN, HSE06 and DD-RSH-CAM agree that this defect can turn positive (a donor level) or negative (an acceptor level), but not on its charges: in r²SCAN and DD-RSH-CAM it is stable at a charge of +2, +1, 0 and −1; in HSE06 at +1, 0 and −1. A level counts here however deep it is, and needn't dope the crystal. Of the levels that can be compared, (0/−1) differs most: r²SCAN, HSE06 and DD-RSH-CAM put it 75%, 68% and 63% of the way up their gaps, and differ by 12% of the gap. These results aren't independent: the hybrids start from r²SCAN's structures and spins, or from each other's, and try no other charge, and r²SCAN takes HSE06's band edges.", "formation_energy_from_the_elements_in_mid_gap": {"about": "The guest comes from its element at 0 K, and any atom that it replaces returns to its own, so no compound limits their chemical potentials. The Fermi level is in the middle of HSE06's gap, and each method has its own lowest charge there. The elements have r²SCAN's structures and magnetic orders in each method, but for weak moments and moves worth under 0.05 eV, and any change that r²SCAN found in a larger supercell is added in each. Unless it's noted otherwise, the r²SCAN and rev-vdW-DF2 values are VASP's, shifted by our DFT code's difference from it on single points in r²SCAN. The HSE06 value comes from the same code and supercells as its levels, with no dispersion forces. The rev-vdW-DF2 value comes from single points in VASP on r²SCAN's structures and spins, at each charge within 0.5 eV of the lowest in r²SCAN. HSE06's and rev-vdW-DF2's formation energies haven't been checked against measurements. HSE06's value rests on elemental Rh, and a hybrid is poorly suited to a metal with partly filled d bands.", "r²SCAN": {"program": "VASP, shifted towards our DFT code", "charge": 0, "energy_eV": 2.12}, "HSE06": {"program": "our DFT code", "charge": 0, "energy_eV": 1.81, "by_charge_with_fermi_level_at_valence_band_top_eV": {"+1": 1.36, "0": 1.81, "−1": 2.94}}, "rev-vdW-DF2": {"program": "VASP, shifted towards our DFT code", "charge": 0, "energy_eV": 2.0}, "agreement": {"on_the_sign": "they agree", "spread_eV": 0.31, "spread_as_percent_of_the_mean_size": 16}}, "explaining_quantities": {"about": "These are for the first supercell, and the charges that came out stable, except those whose energy is only an estimate. Each functional relaxes from the last one's structure, and stops once it's predicted to gain under 8 meV more (16 in r²SCAN, after its first step), so distances may be a few hundredths of an Å off its own minimum, or still the last one's. One k-point can split bonds that should be equal, by as much as 6% for a soft centre in a narrow gap, and so a splitting of that size doesn't show a real distortion. A guest's move off its site may be false too. Orbitals are Kohn–Sham ones at the supercell's one k-point, which misses the band edges, and count from that functional's own valence-band top with no correction for the cell's charge, so they aren't transition levels. The nearest atoms needn't all be bonded.", "host_band_edges_on_r²SCAN's_structure_with_the_mean_potentials_aligned": {"r²SCAN": {"valence_band_top_eV": 0.0, "conduction_band_bottom_eV": 1.37}, "HSE06": {"valence_band_top_eV": -0.25, "conduction_band_bottom_eV": 1.4}}, "host_static_permittivity_in_r²SCAN_principal_values": [10.5, 10.5, 10.5], "r²SCAN": {"moments_and_shares": "within VASP's atomic spheres", "nearest_atoms_of_the_replaced_atom_Å": {"As": [2.46, 2.46, 2.46], "Sb": [2.59]}, "by_charge": {"+2": {"nearest_atoms_Å": {"As": [2.39, 2.41, 2.41], "Sb": [2.52]}, "guest_off_its_site_Å": 0.08, "largest_move_of_a_host_atom_Å": 0.13, "the_cell's_moment_μB": 0, "highest_filled_orbital": {"eV": -0.29, "percent_on_the_guest": 5}, "lowest_empty_orbital": {"eV": 0.28, "percent_on_the_guest": 51}}, "+1": {"nearest_atoms_Å": {"As": [2.41, 2.41, 2.43], "Sb": [2.54]}, "guest_off_its_site_Å": 0.1, "largest_move_of_a_host_atom_Å": 0.15, "the_cell's_moment_μB": 1, "moment_on_the_guest_μB": 0.44, "highest_filled_orbital": {"eV": 0.06, "percent_on_the_guest": 46}, "lowest_empty_orbital": {"eV": 0.65, "percent_on_the_guest": 57}}, "0": {"is_settled": false, "nearest_atoms_Å": {"As": [2.39, 2.4, 2.44], "Sb": [2.54]}, "guest_off_its_site_Å": 0.22, "largest_move_of_a_host_atom_Å": 0.23, "the_cell's_moment_μB": 0, "highest_filled_orbital": {"eV": 0.42, "percent_on_the_guest": 55}, "lowest_empty_orbital": {"eV": 1.03, "percent_on_the_guest": 54}}, "-1": {"nearest_atoms_Å": {"As": [2.4, 2.43, 2.45], "Sb": [2.54]}, "guest_off_its_site_Å": 0.24, "largest_move_of_a_host_atom_Å": 0.24, "the_cell's_moment_μB": 1, "moment_on_the_guest_μB": 0.51, "highest_filled_orbital": {"eV": 0.88, "percent_on_the_guest": 51}, "lowest_empty_orbital": {"eV": 1.39, "percent_on_the_guest": 48}}}}, "HSE06": {"moments_and_shares": "Hirshfeld's and Voronoi's, in our DFT code", "nearest_atoms_of_the_replaced_atom_Å": {"As": [2.46, 2.46, 2.46], "Sb": [2.58]}, "by_charge": {"+1": {"nearest_atoms_Å": {"As": [2.39, 2.39, 2.42], "Sb": [2.52]}, "guest_off_its_site_Å": 0.12, "largest_move_of_a_host_atom_Å": 0.17, "the_cell's_moment_μB": 1, "moment_on_the_guest_μB": 0.47, "highest_filled_orbital": {"eV": -0.08, "percent_on_the_guest": 22}, "lowest_empty_orbital": {"eV": 1.0, "percent_on_the_guest": 29}}, "0": {"nearest_atoms_Å": {"As": [2.37, 2.39, 2.43], "Sb": [2.53]}, "guest_off_its_site_Å": 0.26, "largest_move_of_a_host_atom_Å": 0.27, "the_cell's_moment_μB": 0, "highest_filled_orbital": {"eV": 0.2, "percent_on_the_guest": 27}, "lowest_empty_orbital": {"eV": 1.44, "percent_on_the_guest": 34}}, "-1": {"nearest_atoms_Å": {"As": [2.39, 2.43, 2.45], "Sb": [2.52]}, "guest_off_its_site_Å": 0.27, "largest_move_of_a_host_atom_Å": 0.28, "the_cell's_moment_μB": 1, "moment_on_the_guest_μB": 0.56, "highest_filled_orbital": {"eV": 0.75, "percent_on_the_guest": 26}, "lowest_empty_orbital": {"eV": 1.77, "percent_on_the_guest": 26}}}}, "DD-RSH-CAM": {"moments_and_shares": "Hirshfeld's and Voronoi's, in our DFT code", "nearest_atoms_of_the_replaced_atom_Å": {"As": [2.46, 2.46, 2.46], "Sb": [2.58]}, "by_charge": {"+2": {"nearest_atoms_Å": {"As": [2.37, 2.38, 2.38], "Sb": [2.5]}, "guest_off_its_site_Å": 0.1, "largest_move_of_a_host_atom_Å": 0.15, "the_cell's_moment_μB": 0, "highest_filled_orbital": {"eV": -0.32, "percent_on_the_guest": 1}, "lowest_empty_orbital": {"eV": 0.85, "percent_on_the_guest": 30}}, "+1": {"nearest_atoms_Å": {"As": [2.39, 2.39, 2.42], "Sb": [2.52]}, "guest_off_its_site_Å": 0.11, "largest_move_of_a_host_atom_Å": 0.17, "the_cell's_moment_μB": 1, "moment_on_the_guest_μB": 0.6, "highest_filled_orbital": {"eV": -0.16, "percent_on_the_guest": 17}, "lowest_empty_orbital": {"eV": 1.11, "percent_on_the_guest": 26}}, "0": {"nearest_atoms_Å": {"As": [2.36, 2.38, 2.43], "Sb": [2.52]}, "guest_off_its_site_Å": 0.27, "largest_move_of_a_host_atom_Å": 0.28, "the_cell's_moment_μB": 0, "highest_filled_orbital": {"eV": 0.1, "percent_on_the_guest": 22}, "lowest_empty_orbital": {"eV": 1.64, "percent_on_the_guest": 33}}, "-1": {"nearest_atoms_Å": {"As": [2.39, 2.43, 2.46], "Sb": [2.52]}, "guest_off_its_site_Å": 0.28, "largest_move_of_a_host_atom_Å": 0.28, "the_cell's_moment_μB": 1, "moment_on_the_guest_μB": 0.71, "highest_filled_orbital": {"eV": 0.63, "percent_on_the_guest": 21}, "lowest_empty_orbital": {"eV": 1.88, "percent_on_the_guest": 25}}}}}, "structure": {"host": {"relaxed_in": "r²SCAN", "relaxed_by": "our DFT code", "cell": {"a": 11.485}, "sites": [["Al", "16e", 0.13, 0.13, 0.13], ["Al", "16e", 0.6246, 0.6246, 0.6246], ["Sb", "4a", 0, 0, 0], ["As", "4b", 0.5, 0.5, 0.5], ["As", "24g", 0.5005, 0.25, 0.25]], "starting_structure": "an ordered model of a disordered alloy, made by putting other elements into a structure from the Materials Project or the Crystallography Open Database and relaxing it with the learned potential PET-OMat"}, "defect_in_r²SCAN": {"supercell_vectors_Å": [[0.0, 11.485, 0.0], [-11.485, 0.0, 0.0], [0.0, 0.0, 11.485]], "the_16_nearest_atoms_from_the_guest_by_charge_Å": {"+2": [["As", 1.31, 1.31, -1.52], ["As", 1.39, -1.49, 1.28], ["As", -1.49, 1.39, 1.28], ["Sb", -1.42, -1.42, -1.52], ["Al", 0.05, 2.76, 2.67], ["Al", 2.76, 0.05, 2.67], ["Al", 2.73, 2.73, -0.04], ["Al", -0.1, -2.96, 2.75], ["Al", -2.96, -0.1, 2.75], ["Al", -2.96, 2.84, -0.19], ["Al", 2.84, -2.96, -0.19], ["Al", -0.12, 2.81, -3.02], ["Al", 2.81, -0.12, -3.02], ["Al", -2.99, -2.99, -0.04], ["Al", 0.05, -3.01, -3.09], ["Al", -3.01, 0.05, -3.09]], "+1": [["As", 1.24, -1.56, 1.35], ["As", -1.56, 1.25, 1.35], ["As", 1.3, 1.31, -1.59], ["Sb", -1.47, -1.47, -1.45], ["Al", 2.68, 2.69, -0.06], ["Al", 2.68, -0.03, 2.7], ["Al", -0.03, 2.68, 2.7], ["Al", 2.74, -2.99, -0.13], ["Al", -2.99, 2.74, -0.14], ["Al", 2.77, -0.13, -3.0], ["Al", -0.13, 2.77, -3.0], ["Al", -0.16, -3.02, 2.81], ["Al", -3.02, -0.16, 2.81], ["Al", -0.01, -3.03, -3.03], ["Al", -3.04, -0.01, -3.03], ["Al", -3.04, -3.03, -0.01]], "0, not settled": [["As", 1.02, -1.62, 1.43], ["As", -1.64, 1.13, 1.35], ["As", 1.17, 1.34, -1.67], ["Sb", -1.55, -1.45, -1.4], ["Al", 2.53, 2.64, -0.08], ["Al", 2.51, -0.1, 2.72], ["Al", -0.18, 2.61, 2.71], ["Al", 2.55, -3.0, -0.07], ["Al", 2.62, -0.13, -2.99], ["Al", -3.08, 2.66, -0.09], ["Al", -0.25, 2.77, -3.02], ["Al", -3.13, -0.2, 2.82], ["Al", -0.31, -3.09, 2.87], ["Al", -0.16, -3.04, -2.99], ["Al", -3.14, -0.06, -2.98], ["Al", -3.13, -3.03, 0.0]], "-1": [["As", 1.05, -1.67, 1.37], ["As", 1.13, 1.36, -1.67], ["As", -1.71, 1.21, 1.27], ["Sb", -1.56, -1.43, -1.41], ["Al", 2.46, -0.11, 2.68], ["Al", 2.49, 2.67, -0.11], ["Al", -0.26, 2.64, 2.67], ["Al", 2.58, -0.09, -2.98], ["Al", 2.56, -3.0, -0.07], ["Al", -0.27, 2.79, -3.02], ["Al", -3.13, 2.72, -0.08], ["Al", -0.3, -3.05, 2.83], ["Al", -3.14, -0.11, 2.77], ["Al", -0.2, -3.02, -2.99], ["Al", -3.15, -0.03, -2.97], ["Al", -3.15, -2.99, -0.02]]}}}, "notes": {"on all the methods": ["Charges from +2 to −4 were calculated, in a supercell of 64 atoms whose images lie 11.5 Å apart. There, at one mean-value k-point, away from Γ, VASP relaxed 98 defect structures with PBEsol, and then, with r²SCAN, the best at each charge that the defect held. A relaxation stops, often at its first step in the second functional, once it is predicted to gain under 4 meV more in the first or 8 meV in the second (16 after its first step), and that gain is counted. One that runs out of steps may have up to 50 meV left. The size correction (after Kumagai and Oba) uses a static permittivity of 10.5. Of the structures in PBEsol, 28 began from random distortions on the reported site, at charges of +2, +1, 0, −1 and −2. Where PBEsol left other forms near the best there, the lowest few were relaxed in r²SCAN too. Last, five in PBEsol began from the best structure of a nearby charge. That stage found no clearly lower state that is counted. Since the first supercell's size can decide between close structures, one more of them, at a charge of 0, was relaxed in r²SCAN in a larger one too. No clearly lower state came of that. Each of two sites of Al had its own search through the charges. The numbers here are for the site Al1, on which the defect costs least in r²SCAN, to within 0.1 eV, in mid-gap.", "The levels on the other site are only for information, and are from r²SCAN's energies in the first supercell, counted from HSE06's valence-band top. On Al2 it costs 0.70 eV more in mid-gap, and has (+1/0) at 0.56 eV; (0/−1) at 0.90 eV.", "An electron that might trap itself beside it wasn't sought.", "Only the nearest neighbours are listed, so longer bonds may be left out.", "An element's sites are numbered in the order in which the structure lists them.", "Every value leaves out spin–orbit coupling, which in r²SCAN narrows the host's gap by 0.13 eV (9%).", "The host was relaxed with its symmetry kept. On a coarser k-mesh that both codes took, VASP's gap with the supercell's PAW files differs from our DFT code's in HSE06 by +0.020 eV (+1.2%), and in DD-RSH-CAM by +0.085 eV (+4.8%). The conduction-band bottom is set by our DFT code's gap, so depths below it from VASP's cells would change by as much against VASP's own.", "DD-RSH-CAM's share of exact exchange comes from the electronic permittivity in r²SCAN, and wasn't made self-consistent. Fitted to the screening in the random-phase approximation on r²SCAN's bands, its inverse range is 1.18 Å⁻¹.", "The search can still miss a lower structure. In 91 settled defects of a random sample, twelve further random starting structures at each charge that they held lowered the least energy at some Fermi level by over 0.1 eV in 11, in r²SCAN's first supercell. The median of those falls was 0.4 eV (17% of the gap), and the largest 1.9 eV. Counting unstable charges too, 27 of 424 states fell by over 0.1 eV. This record's values include no such further random structures.", "To scale any error here, 0.1 eV is 6% of this crystal's gap in HSE06. The tests and other runs of ours that the methods' notes cite mostly used earlier builds of the programs."], "on r²SCAN": ["Aligned by the mean electrostatic potential, HSE06's valence-band top lies 0.25 eV below r²SCAN's, and its conduction-band bottom 0.03 eV above r²SCAN's, whose gap is 1.37 eV with the supercell's settings. Unless it is said below, a deep level stays put while those edges move, so its depth changes by that edge's shift.", "With r²SCAN, VASP also relaxed the states that are stable or nearly so in a larger supercell, of 128 atoms whose images lie 16.2 Å apart, and corrected them likewise. That changed their energies by +0.11 eV at +2, +0.22 eV at +1, +0.14 eV at +1 with the hole trapped, +0.23 eV at 0, +0.17 eV at −1 and +0.18 eV at −2. In that cell they and the perfect crystal were last relaxed with four k-points in place of one, which by itself changed their energies by up to 0.04 eV, except that a state with a trapped or a widely spread carrier kept one, and takes that change from a state without it. The results include those changes, while the structures and the relaxation that follows a capture are the first cell's. Any other charge takes the change of the nearest one that was repeated without a trapped carrier. Counting from the valence-band top, the first cell alone gave (+2/+1) at 0.06 eV; (+1/0) at 0.63 eV; (0/−1) at 1.30 eV. A still larger cell might move (+2/+1) and the formation energy by up to as much again, either way.", "At a charge of 0, it has 3 As at 2.39 to 2.44 Å and 1 Sb at 2.54 Å, where Al had 3 As at 2.46 Å and 1 Sb at 2.59 Å. At a charge of −1, with one unpaired electron and 71% of the atoms' spin on one Rh, it has 3 As at 2.40 to 2.45 Å and 1 Sb at 2.54 Å, where Al had 3 As at 2.46 Å and 1 Sb at 2.59 Å. At a charge of +1, with one unpaired electron and 66% of the atoms' spin on one Rh, it has 3 As at 2.41 to 2.43 Å and 1 Sb at 2.54 Å, where Al had 3 As at 2.46 Å and 1 Sb at 2.59 Å. At a charge of +2, it has 3 As at 2.40 Å and 1 Sb at 2.52 Å, where Al had 3 As at 2.46 Å and 1 Sb at 2.59 Å.", "These energies put the crystal 20 meV per atom above its competing phases of other formulas, which is within the functional's error, so it is taken as level with them, which narrows the chemical potentials' range or fixes them.", "At a charge of +1 the defect can capture an electron from the conduction-band bottom, which frees 1.01 eV. The atoms then move, by 2.7 amu^½ Å in mass-weighted distance, and give 0.20 eV to phonons, so the emission peaks at 0.80 eV. Of that relaxation, 0.03 eV is the correction for the cell's size, mostly for the ions' polarisation beyond it. The motion and its forces are only those within the cell. By the forces that set off that motion, the phonons' mean energy is 27 meV, and so the Huang–Rhys factor is 7.6. That makes the band 0.17 eV wide at half its height in the cold, and 0.25 eV at 300 K. The two states' parabolas cross 0.79 eV up, which is the classical barrier to capture without light. Any error in HSE06's gap passes into these energies. Stiff modes rule the phonons' mean energy, so the Huang–Rhys factor is a lower bound. This isn't the light of a transition within Rh's own d or f shells, which wasn't calculated. In our tests of an earlier version of this method in GaN, emission peaks were 0.15 to 0.9 eV too low, or 4 to 26% of its gap.", "Where Rh has a partly filled d or f shell, its levels are less sure, since r²SCAN misplaces such a shell. The spin isn't settled, since in the first supercell, with two unpaired electrons the charge of 0 lies only about 0.08 eV higher than with none. That near the valence-band top, and at so high a charge, (+2/+1) may not lie in the gap at all, given the error of the correction for the cell's size.", "With the Fermi level at the valence-band top, the formation energy is 11.06 eV at a charge of −4. By these runs that charge is never stable, and in a larger cell the defect may not keep it.", "The level (+2/+1) lies inside r²SCAN's own valence band, and would leave the gap if it moved with that edge to HSE06's.", "The chemical potentials rest on energies at 0 K in r²SCAN, by our DFT code, of the elements, the host and any competing phases, each relaxed within its symmetry and searched for lower magnetic states in small cells. Those phases were picked from lists of known and predicted crystals by earlier calculations and learned potentials' estimates, so one may have been missed. Unmeasured cells that seem to be only the host with a little of the guest weren't counted."], "on HSE06": ["Our DFT code then relaxed the perfect cell and ten of the defect's structures in HSE06, on the same lattice. The perfect cell's atoms moved by up to 0.01 Å, which gained 0.00 eV, and the defect's structures were given the same moves beforehand. The valence-band top and the gap of 1.66 eV are HSE06's by our DFT code for the crystal's own cell, whose atoms were relaxed likewise, but on a k-mesh and with its symmetry kept. That widened the gap by 0.01 eV.", "At each structure's end our DFT code searched for a lower electronic state, with the net spin free. The atoms were held in that search, so it can miss a state that is lower only once they have moved. For the states that count it found none more than 0.03 eV lower.", "With r²SCAN, VASP also relaxed the states that are stable or nearly so in a larger supercell, of 128 atoms whose images lie 16.2 Å apart, and corrected them likewise. That changed their energies by +0.11 eV at +2, +0.22 eV at +1, +0.23 eV at 0, +0.17 eV at −1 and +0.18 eV at −2. In that cell they and the perfect crystal were last relaxed with four k-points in place of one, which by itself changed their energies by up to 0.04 eV, except that a state with a trapped or a widely spread carrier kept one, and takes that change from a state without it. HSE06 wasn't run in that cell, and its energies at those charges are given the same changes. A still larger cell might move a level by up to as much again, either way. Any other charge takes the change of the nearest one that was repeated without a trapped carrier. Where its own hole is spread and not trapped, that state takes the change of the one without it.", "As the Fermi level rises through the gap, the defect's charge goes from +1 to 0, then −1. (+1/0) lies 0.46 eV above the valence-band top and 1.21 eV below the conduction-band bottom. (0/−1) lies 1.13 eV above the valence-band top and 0.54 eV below the conduction-band bottom.", "Counting from the valence-band top, the study from r²SCAN's energies, in HSE06's gap of 1.65 eV on r²SCAN's structure, has (+2/+1) at 0.16 eV; (+1/0) at 0.65 eV; (0/−1) at 1.24 eV.", "At a charge of 0, it has 3 As at 2.37 to 2.43 Å and 1 Sb at 2.53 Å, where Al had 3 As at 2.46 Å and 1 Sb at 2.58 Å, and lies 0.3 Å off the site. At a charge of +1, with one unpaired electron and 46% of the atoms' spin on one Rh, it has 3 As at 2.39 to 2.42 Å and 1 Sb at 2.52 Å, where Al had 3 As at 2.46 Å and 1 Sb at 2.58 Å. At a charge of −1, with one unpaired electron and 56% of the atoms' spin on one Rh, it has 3 As at 2.39 to 2.45 Å and 1 Sb at 2.52 Å, where Al had 3 As at 2.46 Å and 1 Sb at 2.58 Å, and lies 0.3 Å off the site.", "The defect's own relaxation in HSE06 gained 0.02 eV at +2, 0.02 eV at +1, 0.03 eV at 0, 0.02 eV at −1, 0.02 eV at −2, 0.02 eV at −3 and 0.01 eV at −4.", "At a charge of −1 the defect can capture a hole from the valence-band top, which frees 1.13 eV. The atoms then move, by 1.9 amu^½ Å in mass-weighted distance, and give 0.16 eV to phonons, so the emission peaks at 0.97 eV. Of that relaxation, 0.03 eV is the correction for the cell's size, mostly for the ions' polarisation beyond it. The motion and its forces are only those within the cell. By the forces that set off that motion, the phonons' mean energy is 34 meV, and so the Huang–Rhys factor is 4.7. That makes the band 0.17 eV wide at half its height in the cold, and 0.23 eV at 300 K. The two states' parabolas cross 1.5 eV up, which is the classical barrier to capture without light. Any error in HSE06's gap passes into these energies. Stiff modes rule the phonons' mean energy, so the Huang–Rhys factor is a lower bound. This isn't the light of a transition within Rh's own d or f shells, which wasn't calculated. This hybrid's light, as it's calculated here, wasn't checked against measurement.", "Where Rh has a partly filled d or f shell, its levels are less sure, since its starting structures and spins come from semilocal functionals, and a hybrid too can misplace such a shell."], "on DD-RSH-CAM": ["Our DFT code then relaxed the perfect cell and ten of the defect's structures in DD-RSH-CAM, on the same lattice. The perfect cell's atoms moved by up to 0.01 Å, which gained 0.00 eV, and the defect's structures were given the same moves beforehand. The valence-band top and the gap of 1.78 eV are DD-RSH-CAM's by our DFT code for the crystal's own cell, whose atoms were relaxed likewise, but on a k-mesh and with its symmetry kept. That hardly changed the gap. DD-RSH-CAM's share of exact exchange falls from 100% at short range to 12% at long range, which is the inverse of the crystal's electronic permittivity, and is half way between at 0.4 Å.", "At each structure's end our DFT code searched for a lower electronic state, with the net spin free. The atoms were held in that search, so it can miss a state that is lower only once they have moved. For the states that count it found none more than 0.03 eV lower.", "With r²SCAN, VASP also relaxed the states that are stable or nearly so in a larger supercell, of 128 atoms whose images lie 16.2 Å apart, and corrected them likewise. That changed their energies by +0.11 eV at +2, +0.22 eV at +1, +0.23 eV at 0, +0.17 eV at −1 and +0.18 eV at −2. In that cell they and the perfect crystal were last relaxed with four k-points in place of one, which by itself changed their energies by up to 0.04 eV, except that a state with a trapped or a widely spread carrier kept one, and takes that change from a state without it. DD-RSH-CAM wasn't run in that cell, and its energies at those charges are given the same changes. A still larger cell might move a level by up to as much again, either way. Any other charge takes the change of the nearest one that was repeated without a trapped carrier. Where its own hole is spread and not trapped, that state takes the change of the one without it.", "As the Fermi level rises through the gap, the defect's charge goes from +2 to +1, then 0, then −1. (+2/+1) lies 0.03 eV above the valence-band top and 1.75 eV below the conduction-band bottom. (+1/0) lies 0.50 eV above the valence-band top and 1.28 eV below the conduction-band bottom. (0/−1) lies 1.13 eV above the valence-band top and 0.65 eV below the conduction-band bottom.", "Counting from the valence-band top, the study from r²SCAN's energies, in HSE06's gap of 1.7 eV, has (+2/+1) at 0.16 eV; (+1/0) at 0.65 eV; (0/−1) at 1.24 eV. That puts (+2/+1) 1.49 eV, (+1/0) 1.01 eV and (0/−1) 0.42 eV below HSE06's conduction-band bottom.", "At a charge of 0, it has 3 As at 2.36 to 2.43 Å and 1 Sb at 2.52 Å, where Al had 3 As at 2.46 Å and 1 Sb at 2.58 Å, and lies 0.3 Å off the site. At a charge of +1, with one unpaired electron and 56% of the atoms' spin on one Rh, it has 3 As at 2.39 to 2.42 Å and 1 Sb at 2.52 Å, where Al had 3 As at 2.46 Å and 1 Sb at 2.58 Å. At a charge of −1, with one unpaired electron and 65% of the atoms' spin on one Rh, it has 3 As at 2.39 to 2.46 Å and 1 Sb at 2.52 Å, where Al had 3 As at 2.46 Å and 1 Sb at 2.58 Å, and lies 0.3 Å off the site. At a charge of +2, it has 3 As at 2.38 Å and 1 Sb at 2.50 Å, where Al had 3 As at 2.46 Å and 1 Sb at 2.58 Å.", "The defect's own relaxation in DD-RSH-CAM gained 0.03 eV at +2, 0.02 eV at +1, 0.05 eV at 0, 0.03 eV at −1, 0.02 eV at −2, 0.03 eV at −3 and 0.02 eV at −4.", "At a charge of −1 the defect can capture a hole from the valence-band top, which frees 1.13 eV. The atoms then move, by 2.0 amu^½ Å in mass-weighted distance, and give 0.18 eV to phonons, so the emission peaks at 0.95 eV. Of that relaxation, 0.03 eV is the correction for the cell's size, mostly for the ions' polarisation beyond it. The motion and its forces are only those within the cell. By the forces that set off that motion, the phonons' mean energy is 33 meV, and so the Huang–Rhys factor is 5.6. That makes the band 0.18 eV wide at half its height in the cold, and 0.24 eV at 300 K. The two states' parabolas cross 1.2 eV up, which is the classical barrier to capture without light. Any error in DD-RSH-CAM's gap passes into these energies. Stiff modes rule the phonons' mean energy, so the Huang–Rhys factor is a lower bound. This isn't the light of a transition within Rh's own d or f shells, which wasn't calculated. This hybrid's light, as it's calculated here, wasn't checked against measurement.", "Where Rh has a partly filled d or f shell, its levels are less sure, since its starting structures and spins come from semilocal functionals, and a hybrid too can misplace such a shell. That near the valence-band top, and at so high a charge, (+2/+1) may not lie in the gap at all, given the error of the correction for the cell's size."]}, "run_times": ["HSE06 single point, with a search for lower states, in our DFT code, 2 runs (64 atoms): 387 to 536 s each on 8 vCPUs (Intel Xeon).", "HSE06 relaxation, with a search for lower states, in our DFT code, 11 runs (64 atoms): 137 to 1,344 s each on 8 vCPUs (AMD EPYC, Intel Xeon).", "HSE06 band edges of the host in our DFT code, 2 runs (16 atoms): 43 s each on 16 vCPUs (Intel Xeon).", "HSE06 relaxation of the host's own cell in our DFT code (16 atoms): 30 s on 8 vCPUs (AMD EPYC).", "DD-RSH-CAM single point, with a search for lower states, in our DFT code, 2 runs (64 atoms): 425 to 509 s each on 8 vCPUs (Intel Xeon).", "DD-RSH-CAM relaxation, with a search for lower states, in our DFT code, 11 runs (64 atoms): 352 to 2,020 s each on 8 vCPUs (AMD EPYC, Intel Xeon).", "DD-RSH-CAM band edges of the host in our DFT code (16 atoms): 89 s on 16 vCPUs (Intel Xeon).", "DD-RSH-CAM relaxation of the host's own cell in our DFT code (16 atoms): 45 s on 8 vCPUs (AMD EPYC).", "HSE06 single point of a reference in our DFT code, 2 runs (1 atoms): 7 to 16 s each on 8 vCPUs (AMD EPYC).", "r²SCAN single point, with a search for lower states, in our DFT code, 5 runs (64 atoms): 37 to 111 s each on 8 vCPUs (AMD EPYC).", "r²SCAN single point of a reference in our DFT code, 2 runs (1 atoms): 3 to 5 s each on 8 vCPUs (AMD EPYC).", "G₀W₀ of the host in our DFT code (16 atoms): 35 s on 16 vCPUs (AMD EPYC).", "G₀W₀ of a doped supercell in our DFT code, 2 runs (64 atoms): 95 to 121 s each on 16 vCPUs (AMD EPYC, Intel Xeon)."]}